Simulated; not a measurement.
{"material": "amorphous Hf₅₈Zr₄₂ oxide", "family": "amorphous high-κ oxides", "design": {"base": "Hf", "second": "Zr", "second_percent": 42, "third": null, "third_percent": 0, "fourth": null, "fourth_percent": 0, "nitrogen": 0}, "nominal_atomic_percent": {"Hf": 19.33, "O": 66.67, "Zr": 14.0}, "method": "One cell of this glass, which learned potentials quenched from the melt and DFT then relaxed. One cell's values scatter about the glass's. Springs kept the hot anions from pairing. So fast a quench leaves more disorder than a real glass has, and the composition may really crystallise or unmix. VASP then calculated the cells in r²SCAN+rVV10 at one k-point, without spin. A cell counts as relaxed if no force is over 0.15 eV/Å. A learned potential proposes how the ions follow a strain or a field, and directions in which it slides are pinned. That can leave one cell's modulus a fifth too high. The moduli are Voigt's averages, an upper bound. Neighbours are counted within 1.32 times the cation's usual distance to its three nearest anions, and their means are over the cations. The mean bond length averages each kind of bond's median. The formation energy is from the elements' crystals and molecules, whose runs had their own cutoff and k-meshes, with no correction. The electrons' responses are plain r²SCAN's. The spectrum is of independent electrons on a finer mesh, with the empty bands raised by HSE06's shift. Tauc's line is fitted where α is 30,000 to 200,000 per cm, and no gap is given where it ends well below the cells' lowest transitions. The index is at 633 nm, from ε∞ in a finite field, with that spectrum's dispersion.", "check_against_measurements": {"summary": "Against measurements on dense films and bulk glasses of oxides and oxynitrides, this method's mean error, and its root-mean-square error in a change, were: density 1% low and 5% (45 cases); Young's modulus 18% low and 21% (29 cases); index 1% high and 3% (34 cases); dielectric constant κ 3% low and 37% (76 cases); Tauc gap 13% low and 23% (31 cases, and 1 with no value). Over amorphous materials of all sorts, they were 1% high and 2% for 50 bond lengths, and 1% high and 13% for 53 coordination numbers. No formation energy or thermal conductivity was compared.", "properties": {"density": {"bar": "met", "least_change_taken_as_resolved": "12%"}, "Young's modulus": {"bar": "missed, with an error in a change of 21% (23% among films), against a bar of 11% and 64% for predicting no change", "least_change_taken_as_resolved": "26%"}, "refractive index": {"bar": "missed, with an error in a change of 4.1% among films, against a bar of 3.5% and 19% for predicting no change", "least_change_taken_as_resolved": "7%"}, "dielectric constant κ": {"bar": "missed, with an error in a change of 37% (45% among films), against a bar of 15% and 90% for predicting no change", "least_change_taken_as_resolved": "57%"}, "Tauc gap": {"bar": "missed, with an error in a change of 23%, against a bar of 9% and 39% for predicting no change", "least_change_taken_as_resolved": "26%"}, "mean bond length": {"bar": "missed, with an error in a change of 2.7% among films, against a bar of 2% and 22% for predicting no change", "least_change_taken_as_resolved": "4%"}, "mean coordination number": {"bar": "missed, with an error in a change of 13% (15% among films), against a bar of 10% and 69% for predicting no change", "least_change_taken_as_resolved": "17%"}}}, "known_limit": "In the comparison with measurements, five of nine films with much La or Zr had a calculated κ of 1.6 to 1.8 times the measured one, though two of LaLuO₃ had a third too little. So a rise in κ that comes from adding either may not be real.", "atoms_in_the_cell": {"Hf": 19, "O": 66, "Zr": 14}, "density_g_per_cm3": 7.546, "youngs_modulus_gpa": 134.353, "mean_coordination": 6.455, "mean_bond_length_angstrom": 2.118, "formation_energy_ev_per_atom": -3.687, "bulk_modulus_gpa": 133.423, "shear_modulus_gpa": 50.426, "failures": [], "structure_from_the_learned_potential": {"cubic_cell_side_angstrom": 10.804, "positions_angstrom": {"Hf": [[6.619, 8.121, 8.179], [1.121, 2.403, 2.568], [4.777, 1.807, 10.311], [3.347, 4.246, 4.093], [3.32, 5.088, 0.792], [5.501, 1.963, 4.452], [0.21, 8.484, 1.088], [6.574, 9.873, 4.828], [0.903, 2.871, 9.663], [3.491, 5.782, 7.139], [0.443, 6.068, 9.46], [9.643, 9.349, 3.711], [6.405, 1.323, 7.398], [6.687, 3.59, 1.758], [0.825, 9.268, 8.906], [8.389, 4.858, 6.4], [0.756, 4.301, 6.193], [8.985, 1.852, 4.481], [8.441, 3.091, 9.602]], "O": [[4.112, 4.393, 8.534], [0.251, 7.568, 8.076], [10.466, 10.262, 2.072], [10.404, 9.836, 10.361], [8.332, 2.557, 0.769], [2.659, 9.888, 8.851], [3.48, 2.138, 4.59], [7.991, 10.776, 0.102], [0.81, 1.931, 0.675], [6.355, 7.983, 3.868], [10.116, 5.821, 6.381], [0.027, 8.274, 5.126], [9.373, 7.902, 2.275], [7.392, 2.641, 3.45], [4.639, 1.033, 8.358], [5.713, 8.586, 6.295], [9.941, 2.134, 2.705], [2.445, 9.82, 4.963], [1.578, 5.44, 7.811], [8.418, 9.169, 5.406], [1.174, 2.771, 7.619], [2.149, 9.688, 0.842], [2.931, 7.798, 6.669], [2.003, 0.739, 3.065], [4.332, 5.761, 5.228], [3.837, 5.755, 2.594], [9.908, 6.839, 0.021], [5.849, 1.747, 1.263], [2.602, 0.695, 6.885], [8.279, 1.65, 8.048], [7.514, 4.682, 10.781], [7.945, 10.424, 3.118], [6.685, 5.792, 2.05], [10.427, 0.385, 4.76], [9.988, 1.602, 9.728], [2.888, 2.328, 9.663], [5.387, 2.77, 6.385], [4.916, 4.013, 0.318], [1.305, 8.289, 2.836], [9.544, 3.304, 5.776], [7.599, 4.434, 8.148], [7.178, 5.106, 4.937], [4.967, 10.647, 10.66], [8.579, 8.521, 8.575], [2.904, 4.022, 6.194], [5.148, 0.139, 5.962], [10.156, 4.254, 9.318], [4.11, 6.914, 0.298], [3.703, 8.044, 3.727], [4.736, 8.688, 8.715], [1.054, 2.934, 4.588], [1.659, 5.632, 4.79], [6.897, 10.25, 8.116], [7.347, 1.027, 5.453], [7.78, 6.911, 6.751], [1.618, 4.731, 10.513], [6.758, 6.85, 9.789], [5.112, 3.603, 3.288], [5.424, 0.108, 3.392], [5.467, 6.295, 7.585], [2.367, 3.883, 2.239], [6.78, 8.372, 1.155], [4.538, 9.186, 1.67], [6.311, 2.67, 9.319], [10.357, 10.078, 7.593], [1.504, 7.683, 10.296]], "Zr": [[5.976, 4.98, 9.272], [6.373, 10.449, 1.484], [6.085, 6.685, 5.413], [1.967, 7.632, 4.788], [3.856, 9.721, 7.078], [3.706, 8.94, 10.485], [8.777, 10.577, 8.904], [7.934, 6.792, 0.745], [5.155, 7.303, 2.311], [1.649, 0.862, 5.157], [9.574, 8.01, 6.74], [2.877, 9.702, 2.76], [9.659, 0.954, 0.929], [3.372, 2.497, 7.546]]}}, "structure_relaxed_by_dft": {"cubic_cell_side_angstrom": 10.8, "positions_angstrom": {"Hf": [[6.625, 8.121, 8.179], [1.113, 2.411, 2.584], [4.774, 1.809, 10.306], [3.356, 4.252, 4.093], [3.32, 5.071, 0.798], [5.489, 1.949, 4.451], [0.216, 8.489, 1.086], [6.569, 9.866, 4.831], [0.904, 2.875, 9.669], [3.489, 5.781, 7.14], [0.446, 6.064, 9.458], [9.643, 9.351, 3.714], [6.407, 1.327, 7.403], [6.681, 3.584, 1.759], [0.826, 9.261, 8.899], [8.383, 4.855, 6.389], [0.754, 4.303, 6.188], [8.963, 1.838, 4.476], [8.439, 3.095, 9.598]], "O": [[4.108, 4.382, 8.531], [0.246, 7.562, 8.076], [10.464, 10.261, 2.072], [10.403, 9.838, 10.352], [8.325, 2.56, 0.776], [2.663, 9.881, 8.847], [3.475, 2.146, 4.598], [7.982, 10.785, 0.096], [0.805, 1.952, 0.686], [6.349, 7.975, 3.869], [10.115, 5.818, 6.388], [0.029, 8.267, 5.118], [9.378, 7.9, 2.272], [7.38, 2.629, 3.456], [4.634, 1.042, 8.356], [5.712, 8.589, 6.297], [9.932, 2.121, 2.71], [2.433, 9.812, 4.954], [1.584, 5.444, 7.811], [8.41, 9.148, 5.403], [1.182, 2.782, 7.619], [2.15, 9.695, 0.85], [2.93, 7.792, 6.672], [1.999, 0.744, 3.068], [4.325, 5.767, 5.233], [3.835, 5.758, 2.596], [9.913, 6.842, 0.015], [5.84, 1.747, 1.264], [2.6, 0.685, 6.882], [8.288, 1.661, 8.039], [7.515, 4.677, 10.771], [7.944, 10.432, 3.138], [6.675, 5.783, 2.045], [10.409, 0.375, 4.759], [9.984, 1.608, 9.723], [2.88, 2.327, 9.667], [5.385, 2.771, 6.381], [4.919, 4.001, 0.319], [1.308, 8.287, 2.831], [9.53, 3.303, 5.756], [7.591, 4.425, 8.137], [7.175, 5.11, 4.921], [4.961, 10.645, 10.656], [8.587, 8.521, 8.567], [2.898, 4.025, 6.19], [5.143, 0.148, 5.954], [10.151, 4.261, 9.3], [4.105, 6.89, 0.28], [3.706, 8.044, 3.723], [4.746, 8.686, 8.722], [1.048, 2.923, 4.598], [1.653, 5.624, 4.786], [6.901, 10.252, 8.107], [7.335, 1.019, 5.457], [7.774, 6.901, 6.754], [1.618, 4.727, 10.511], [6.762, 6.851, 9.784], [5.105, 3.592, 3.276], [5.408, 0.095, 3.387], [5.464, 6.3, 7.588], [2.367, 3.885, 2.248], [6.791, 8.372, 1.154], [4.539, 9.168, 1.655], [6.32, 2.655, 9.32], [10.37, 10.081, 7.587], [1.515, 7.69, 10.291]], "Zr": [[5.976, 4.98, 9.268], [6.363, 10.445, 1.47], [6.084, 6.682, 5.419], [1.969, 7.627, 4.776], [3.855, 9.717, 7.075], [3.703, 8.921, 10.477], [8.789, 10.584, 8.896], [7.943, 6.789, 0.743], [5.158, 7.296, 2.308], [1.632, 0.858, 5.163], [9.577, 7.991, 6.733], [2.889, 9.711, 2.763], [9.662, 0.961, 0.93], [3.366, 2.497, 7.54]]}}, "run_times": ["melt and quench on the learned potential PET-MAD-S 1.6, 6 runs (99 to 102 atoms): 8,574 to 9,291 s each on 4 vCPUs (AMD EPYC).", "r²SCAN+rVV10 relaxation in VASP, 6 runs (99 to 102 atoms): 286 to 552 s each on 16 vCPUs (AMD EPYC, Intel Xeon).", "r²SCAN response to a field in VASP, 4 runs (99 to 102 atoms): 1,905 to 2,438 s each on 16 vCPUs (AMD EPYC).", "r²SCAN+rVV10 force constants in VASP, 4 runs (99 to 102 atoms): 473 to 1,172 s each on 16 vCPUs (AMD EPYC, Intel Xeon).", "r²SCAN+rVV10 elastic constants in VASP, 6 runs (99 to 102 atoms): 878 to 1,940 s each on 16 vCPUs (AMD EPYC, Intel Xeon).", "HSE06 levels in VASP, 4 runs (99 to 102 atoms): 222 to 443 s each on 16 vCPUs (AMD EPYC).", "r²SCAN optical spectrum in VASP, 4 runs (99 to 102 atoms): 551 to 805 s each on 16 vCPUs (AMD EPYC, Intel Xeon)."]}